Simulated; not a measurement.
{"formula": "Zn3Te2Se", "space_group": "Cc", "property": "surface energy and band edges", "of": {"face": "(0 1 0)", "terminations": ["Zn2TeSe, with Zn2TeSe at 2.03 Å beneath it as cut", "Zn, with 2 Te at 0.13 Å beneath it as cut"]}, "method": {"name": "r²SCAN+rVV10 on a slab, with HSE06 for the band edges that are marked so", "program": "dft", "known_error": "In our tests on ten faces, ionisation energies were on average 0.4 eV off in HSE06 and 0.8 in r²SCAN, and up to 1.1 and 1.7 too low (MgO), and seven faces' affinities 0.3 and 0.4 eV off on average, and up to 0.9 and 1.2; the surface energy is untested."}, "notes": ["The cut breaks 6.0 Zn–Te (2.63 Å) and 2.0 Zn–Se (2.46 Å) bonds per nm², for the two new faces together.", "The slab's two sides differ, so its energy and stress are their means, and any pair of numbers is in the order of the terminations.", "The slab is bare and stoichiometric. A learned potential (PET-OMat) chose its cut and starting positions, from which r²SCAN+rVV10 relaxed it, with its middle held. A reconstruction may have been missed.", "The remaining notes are on the crystal's structure and ground state.", "The gap in r²SCAN+rVV10 is typically 20 to 30% too narrow, by our tests.", "With spin–orbit coupling a gap in r²SCAN+rVV10 is usually too narrow, so it needn't be nearer the real one than the gap without."], "values": {"mean_surface_energy_J_per_m2": 0.46, "ionisation_energy_eV": [5.51, 5.47], "electron_affinity_eV": [3.79, 3.75], "ionisation_energy_hse06_eV": [5.78, 5.75], "electron_affinity_hse06_eV": [3.55, 3.52], "mean_tensile_surface_stress_averaged_over_directions_N_per_m": 0.4, "outer_atoms_move_out_from_slab_middle_A": [{"Te": 0.24, "Zn": -0.49, "Se": 0.1}, {"Zn": -0.59}]}, "structure": {"cell": {"a": 7.269, "b": 12.589, "c": 7.265, "beta": 109.43}, "sites": [["Zn", "4a", 0, 0.0751, 0], ["Zn", "4a", 0.0044, 0.2396, 0.5187], ["Zn", "4a", 0.0268, 0.4165, 0.0199], ["Te", "4a", 0.3847, 0.0846, 0.1374], ["Te", "4a", 0.3854, 0.253, 0.6371], ["Se", "4a", 0.3853, 0.42, 0.1382]], "relaxed_in": "r²SCAN+rVV10", "starting_structure": "a calculated one from the Alexandria database", "slab": {"atoms": 36, "thickness_A": 18.9, "surface_cell": {"a": 7.26, "b": 7.27, "gamma": 109.4}}}, "ground_state": {"method": "r²SCAN+rVV10", "program": "dft", "energy_above_hull_meV_per_atom": 13, "magnetic_order": "none"}, "notes_on_the_results": {"notes": ["The values leave out spin–orbit coupling, which takes the crystal's gap from 1.72 to 1.51 eV, and can move both band edges.", "Another cut of this face gives 0.48 J/m²."]}, "run_times": {"this_property": ["The learned potential PET-OMat, first guess at the structure, which DFT may not use (12 atoms): 8 s on 4 vCPUs (Intel Xeon).", "The learned potential PET-OMat, screening and relaxations of candidate slabs, 4 runs (at most 128 atoms): from 65 s (1 face) to 6.5 min (15 faces) on 16 vCPUs, summing to 11 min.", "r²SCAN+rVV10 single point, 20 runs: from 16 s (24 atoms, 24 k-points) to 9.3 min (192 atoms, 6 k-points, cell with vacuum) on 16 vCPUs (AMD EPYC), summing to 43 min.", "r²SCAN+rVV10 single point, 8 runs: from 12 s (12 atoms, 48 k-points) to 2.5 min (24 atoms, 9 k-points, cell with vacuum) on 4 vCPUs, summing to 5.4 min.", "r²SCAN+rVV10 single point (60 atoms, 4 k-points, cell with vacuum): 4 s on one H100 GPU.", "r²SCAN+rVV10 single point (192 atoms, 15 k-points, cell with vacuum): 14 min on 32 vCPUs (AMD EPYC).", "r²SCAN+rVV10 relaxation in a fixed cell, 3 runs (cell with vacuum, 4 steps): from 4 s (24 atoms, 9 k-points) to 5 s (60 atoms, 4 k-points) on one H100 GPU, summing to 13 s.", "r²SCAN+rVV10 relaxation in a fixed cell, 7 runs (cell with vacuum): from 35 s (36 atoms, 9 k-points, 4 steps) to 13 min (120 atoms, 2 k-points, 22 steps) on 16 vCPUs (AMD EPYC), summing to 32 min.", "r²SCAN+rVV10 single point with band energies, 4 runs (cell with vacuum): from 58 s (36 atoms, 9 k-points, bands at 20 k-points) to 6.5 min (96 atoms, 4 k-points, bands at 14 k-points) on 16 vCPUs (AMD EPYC), summing to 13 min.", "r²SCAN+rVV10 single point with band energies, 2 runs (12 atoms, bands at 1 k-point): 18 s (3×3×3 k-mesh) and 19 s (36 k-points) on 4 vCPUs (AMD EPYC).", "r²SCAN+rVV10 single point with band energies (192 atoms, 6 k-points, bands at 10 k-points, cell with vacuum): 14 min on 32 vCPUs (AMD EPYC).", "HSE06 single point with band energies (12 atoms, 36 k-points, bands at 2 k-points): 41 s on 16 vCPUs (AMD EPYC).", "HSE06 single point, 3 runs (cell with vacuum): from 4.3 min (60 atoms, 1 k-point) to 7.7 min (24 atoms, 4 k-points) on 16 vCPUs (AMD EPYC), summing to 18 min.", "HSE06 single point (60 atoms, 2 k-points, cell with vacuum): 12 min on 32 vCPUs (AMD EPYC).", "HSE06 single point, out of memory (120 atoms, 2 k-points, cell with vacuum): 9 s on 16 vCPUs (AMD EPYC).", "Together these used 53 vCPU-hours and 17 s of an H100.", "These runs were for 6 cuts of its faces together."]}}